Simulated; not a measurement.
{"material": "amorphous SiO₂/largely crystalline HfO₂ with an oxide layer of 50% Ba and 50% Ga", "family": "dipole layers between amorphous silica and largely crystalline hafnia", "design": {"dopant": "Ga", "codopant": "Ba", "share": 50}, "added_cations_1e14_per_cm2": {"Ba": 3.63, "Ga": 3.63}, "method": "Learned potentials made this structure. NEP89 quenched the two films, and PET-MAD relaxed them, and then, with every mass set to 25 u, melted the middle of the stack at 5000 K, held it at 3200 K for 4.5 ps, cooled it to 1400 K in 9 ps and then to 100 K, and relaxed it. r²SCAN at 500 eV (PAW, Γ point, dipole correction) then relaxed it for up to 12 steps, towards 0.12 eV/Å. Atoms tagged 0 stayed where the potentials put them, and those tagged 2 moved as one body. The undoped stacks' and crystalline oxides' values were calculated beforehand in the DFT code, with the same PAW files. A threshold shift is the vacuum step of a blank, which is the same stack with a layer of HfO₂, less this stack's.", "check_against_measurements": "This method missed its check: for six elements, differences between mean shifts were 0.32 V off, where 0.25 was allowed and predicting no change gives 0.44. That supports a large change's direction, and not its size. The other quantities are unchecked. No measured shift was compared for Ba. No measured shift was compared for Ga.", "limits": "There is no silicon channel, gate metal or fixed charge, and the layer was put at the interface by hand. The potentials have no explicit long-range electrostatics. PET-MAD's energies favour large dipoles more than r²SCAN's do, so it probably exaggerates differences between layers. The slab's free faces can set its gap. The melt's height is fixed by an assumed volume for each oxide, which the added thickness mostly repeats.", "note": "This is one small glass. Its step scatters from glass to glass by 0.6 to 1.2 V, depending on the layer, so only the mean of many is a prediction. A state's shares are as the DFT code divides it among the atoms, and another division would give other shares.", "zero_of_the_shifts": "The blank only adds HfO₂ to HfO₂, which should shift nothing, yet its vacuum step lies 0.26 ± 0.05 V from that of the stack with no layer, for an unknown cause. So the zero of these shifts is unsure by about that much, and those from the blank were mostly more negative than the measured ones.", "threshold_shift_of_all_cells_V": {"mean": -0.695, "standard_error": 0.082, "cells": 128, "mean_from_the_stack_with_no_layer": -0.43}, "r2SCAN": {"vacuum_step_hafnia_less_silica_eV": 0.517, "slab_gap_eV": 3.122, "highest_filled_state_shares": {"O": 0.96, "Si": 0.0, "Hf": 0.04, "Ga": 0.0, "Ba": 0.0}, "lowest_empty_state_shares": {"O": 0.61, "Si": 0.35, "Hf": 0.0, "Ga": 0.01, "Ba": 0.02}, "threshold_shift_V": -2.423, "largest_force_left_eV_per_angstrom": 0.054, "dopants": {"Ba": {"effective_coordination_number": 6.12, "oxygen_bond_angstrom": 2.726, "share_of_its_oxygens_on_Si": 0.58, "share_of_its_oxygens_on_Hf": 0.58}, "Ga": {"effective_coordination_number": 3.96, "oxygen_bond_angstrom": 1.842, "share_of_its_oxygens_on_Si": 0.6, "share_of_its_oxygens_on_Hf": 0.4}}, "Si_O_Si_bridges": 41, "oxygens_on_one_Si": 14, "O_O_bonds": 0}, "structure_from_the_learned_potentials": {"cell_angstrom": [10.5, 10.5, 29.0], "elements": "O O O O O Si O Si O O O O Si O Si O Si O Si O O O O Si O Si Si Si O Si O O O Si O Si Si O Si Si O O Si O O Si O Si O O O O O O O Si Si O O O O Si O O O O O O Si O O Si O Hf O O O O Hf Hf O O Hf O O Hf O O Hf O Hf O O O O O Hf O Hf O O O O O O O Hf O O O Hf Hf Hf O O Hf O Hf Hf O O O Hf Hf Hf O O O O O O Hf Hf Hf O O Hf O O O O O O Hf O Ga Ba Ga O O Ga Ba O Ga O O Ba O O O Ba O", "tags": "000101110101011001100000000101101110000000101101110011000101111110111101122221211211221121212222121122221221211221121212221111222112111211111212111111111111111111", "positions_angstrom": [[1.98, 3.914, 7.914], [7.871, 2.614, 8.032], [5.545, 5.747, 6.536], [1.283, 5.584, 13.446], [4.013, 0.08, 5.956], [0.654, 0.765, 11.921], [5.294, 7.913, 10.452], [5.381, 3.393, 15.034], [9.98, 6.447, 5.154], [5.166, 2.956, 13.453], [4.756, 4.007, 8.304], [6.046, 1.707, 9.776], [0.583, 4.335, 8.644], [7.054, 9.739, 9.728], [3.372, 10.387, 11.891], [0.914, 9.46, 8.894], [7.845, 2.907, 6.417], [0.207, 2.087, 12.74], [1.985, 0.041, 9.449], [8.814, 4.104, 5.896], [8.344, 1.584, 5.582], [6.611, 7.559, 8.213], [1.002, 4.284, 5.5], [5.262, 9.753, 6.572], [1.362, 9.98, 6.38], [8.335, 0.04, 6.104], [10.143, 5.045, 5.995], [8.543, 10.263, 12.88], [5.351, 8.254, 5.949], [1.605, 6.59, 14.672], [9.903, 10.235, 11.953], [2.798, 0.661, 8.208], [0.76, 1.231, 15.227], [7.177, 0.7, 10.442], [4.084, 1.33, 11.828], [9.176, 7.733, 5.793], [5.084, 4.227, 6.734], [10.095, 8.07, 7.089], [2.203, 3.553, 6.326], [0.196, 9.522, 7.445], [6.27, 3.27, 6.166], [4.989, 9.603, 8.159], [4.236, 2.951, 12.139], [9.394, 0.018, 7.359], [8.6, 1.484, 10.216], [5.829, 3.346, 9.59], [2.123, 1.965, 6.021], [4.331, 7.618, 11.82], [7.256, 0.362, 12.032], [7.472, 3.933, 9.922], [6.756, 10.362, 6.443], [8.835, 9.25, 5.175], [3.039, 6.771, 11.419], [6.94, 3.622, 15.304], [10.26, 2.956, 8.816], [2.582, 0.539, 6.608], [6.294, 7.138, 6.666], [3.087, 9.843, 10.387], [7.734, 7.048, 5.985], [5.312, 6.812, 12.861], [9.709, 3.285, 14.937], [10.145, 1.883, 14.281], [3.046, 7.342, 14.531], [4.48, 4.769, 15.116], [1.174, 1.079, 10.413], [10.331, 5.324, 7.597], [5.05, 3.756, 10.934], [0.87, 4.977, 10.135], [8.702, 2.826, 9.346], [2.826, 3.688, 12.218], [3.7, 4.014, 5.918], [5.912, 8.716, 9.165], [6.809, 2.351, 18.132], [1.737, 7.361, 22.318], [5.235, 0.678, 23.846], [10.487, 0.992, 22.019], [5.234, 3.486, 23.784], [1.513, 4.827, 19.434], [8.738, 2.111, 22.313], [5.096, 1.294, 17.984], [9.008, 4.834, 19.312], [1.735, 0.679, 23.841], [3.492, 3.774, 19.7], [6.054, 10.407, 16.868], [5.238, 8.739, 23.792], [5.238, 7.362, 22.322], [3.512, 7.726, 18.125], [1.769, 10.119, 20.153], [3.488, 10.027, 23.417], [1.81, 7.593, 20.079], [10.489, 10.029, 23.415], [6.862, 5.244, 18.184], [3.486, 0.993, 22.026], [8.737, 5.926, 23.843], [5.232, 5.925, 23.845], [6.991, 8.77, 21.84], [1.73, 1.016, 18.707], [10.487, 6.245, 22.024], [9.041, 7.528, 14.824], [5.184, 7.639, 20.183], [1.735, 5.925, 23.839], [3.486, 6.246, 22.023], [1.733, 3.486, 23.778], [6.986, 6.246, 22.03], [0.301, 2.391, 18.095], [3.48, 3.515, 21.828], [10.484, 4.775, 23.408], [5.374, 10.195, 19.55], [10.486, 8.766, 21.837], [10.483, 7.325, 18.222], [10.424, 3.483, 19.719], [3.483, 4.775, 23.41], [5.236, 2.111, 22.316], [8.683, 2.464, 20.221], [3.591, 5.172, 18.096], [6.988, 10.028, 23.422], [5.144, 2.399, 20.076], [1.736, 2.11, 22.31], [7.053, 9.108, 19.834], [1.74, 8.737, 23.787], [8.736, 3.487, 23.782], [10.482, 3.516, 21.825], [1.884, 6.439, 18.286], [5.203, 6.346, 18.546], [0.017, 8.922, 19.593], [8.732, 10.03, 19.441], [6.985, 3.52, 21.83], [6.987, 0.996, 22.032], [8.738, 8.738, 23.795], [8.888, 5.974, 16.285], [3.271, 2.43, 18.202], [6.985, 4.776, 23.414], [6.962, 3.639, 19.611], [3.55, 9.068, 19.67], [8.298, 8.772, 16.113], [8.742, 0.68, 23.843], [8.571, 6.456, 18.283], [1.748, 2.381, 20.271], [5.212, 4.914, 20.003], [8.685, 7.563, 20.153], [8.292, 8.717, 13.279], [3.496, 8.769, 21.836], [0.492, 7.816, 14.708], [8.738, 7.365, 22.323], [8.869, 0.8, 14.12], [6.516, 8.717, 16.556], [2.288, 9.672, 15.652], [4.7, 6.518, 14.639], [5.601, 7.247, 16.033], [4.159, 9.125, 12.523], [1.982, 5.253, 11.696], [7.55, 6.38, 11.549], [8.375, 5.898, 13.766], [8.422, 4.586, 15.088], [1.575, 5.978, 16.207], [6.895, 7.84, 18.234], [8.788, 0.906, 17.112], [1.944, 0.055, 12.68], [0.514, 10.053, 17.939], [3.332, 10.431, 18.022], [2.199, 3.465, 15.929], [4.728, 2.295, 16.034]]}, "structure_after_r2SCAN": {"cell_angstrom": [10.5, 10.5, 29.0], "elements": "O O O O O Si O Si O O O O Si O Si O Si O Si O O O O Si O Si Si Si O Si O O O Si O Si Si O Si Si O O Si O O Si O Si O O O O O O O Si Si O O O O Si O O O O O O Si O O Si O Hf O O O O Hf Hf O O Hf O O Hf O O Hf O Hf O O O O O Hf O Hf O O O O O O O Hf O O O Hf Hf Hf O O Hf O Hf Hf O O O Hf Hf Hf O O O O O O Hf Hf Hf O O Hf O O O O O O Hf O Ga Ba Ga O O Ga Ba O Ga O O Ba O O O Ba O", "tags": "000101110101011001100000000101101110000000101101110011000101111110111101122221211211221121212222121122221221211221121212221111222112111211111212111111111111111111", "positions_angstrom": [[1.98, 3.914, 7.914], [7.871, 2.614, 8.032], [5.545, 5.747, 6.536], [0.977, 5.68, 13.222], [4.013, 0.08, 5.956], [0.549, 0.779, 11.855], [5.249, 7.975, 10.428], [5.126, 3.475, 14.955], [9.98, 6.447, 5.154], [5.075, 3.06, 13.363], [4.756, 4.007, 8.304], [6.004, 1.719, 9.722], [0.583, 4.335, 8.644], [7.068, 9.762, 9.663], [3.299, 10.46, 11.881], [0.914, 9.46, 8.894], [7.845, 2.907, 6.417], [0.045, 2.108, 12.614], [1.961, 0.061, 9.443], [8.814, 4.104, 5.896], [8.344, 1.584, 5.582], [6.611, 7.559, 8.213], [1.002, 4.284, 5.5], [5.262, 9.753, 6.572], [1.362, 9.98, 6.38], [8.335, 0.04, 6.104], [10.143, 5.045, 5.995], [8.442, 10.233, 12.767], [5.351, 8.254, 5.949], [1.231, 6.753, 14.412], [9.816, 10.224, 11.854], [2.798, 0.661, 8.208], [0.626, 1.394, 15.11], [7.139, 0.724, 10.389], [3.961, 1.422, 11.777], [9.176, 7.733, 5.793], [5.084, 4.227, 6.734], [10.095, 8.07, 7.089], [2.203, 3.553, 6.326], [0.196, 9.522, 7.445], [6.27, 3.27, 6.166], [4.989, 9.603, 8.159], [4.133, 3.041, 12.076], [9.394, 0.018, 7.359], [8.569, 1.501, 10.195], [5.807, 3.357, 9.576], [2.123, 1.965, 6.021], [4.226, 7.703, 11.763], [7.154, 0.398, 11.967], [7.446, 3.941, 9.902], [6.756, 10.362, 6.443], [8.835, 9.25, 5.175], [2.944, 6.877, 11.288], [6.686, 3.619, 15.309], [10.26, 2.956, 8.816], [2.582, 0.539, 6.608], [6.294, 7.138, 6.666], [3.057, 9.88, 10.382], [7.734, 7.048, 5.985], [5.152, 6.854, 12.802], [9.403, 3.329, 14.705], [9.965, 1.929, 14.159], [2.706, 7.41, 14.256], [4.258, 4.868, 14.995], [1.117, 1.1, 10.36], [10.331, 5.324, 7.597], [5.002, 3.797, 10.882], [0.824, 5.024, 10.086], [8.694, 2.849, 9.348], [2.744, 3.817, 12.141], [3.7, 4.014, 5.918], [5.915, 8.732, 9.157], [6.221, 2.585, 17.92], [1.104, 7.619, 22.026], [4.601, 0.936, 23.553], [9.853, 1.249, 21.727], [4.6, 3.743, 23.491], [0.888, 5.073, 19.165], [8.104, 2.369, 22.021], [4.522, 1.511, 17.84], [8.366, 5.086, 19.146], [1.101, 0.936, 23.548], [2.866, 4.027, 19.419], [5.569, 10.581, 16.754], [4.605, 8.996, 23.5], [4.604, 7.62, 22.03], [2.851, 7.996, 17.829], [1.125, 10.388, 19.842], [2.854, 10.285, 23.125], [1.183, 7.849, 19.797], [9.855, 10.287, 23.123], [6.264, 5.492, 17.908], [2.853, 1.25, 21.733], [8.104, 6.184, 23.551], [4.598, 6.182, 23.553], [6.357, 9.028, 21.548], [1.096, 1.27, 18.367], [9.853, 6.502, 21.731], [8.714, 7.574, 14.722], [4.545, 7.887, 19.879], [1.102, 6.183, 23.546], [2.853, 6.503, 21.731], [1.1, 3.743, 23.486], [6.352, 6.504, 21.738], [-0.332, 2.658, 17.791], [2.846, 3.773, 21.536], [9.85, 5.032, 23.116], [4.739, 10.447, 19.357], [9.853, 9.023, 21.545], [9.873, 7.582, 17.924], [9.803, 3.712, 19.444], [2.849, 5.033, 23.117], [4.602, 2.369, 22.024], [8.074, 2.695, 19.931], [2.971, 5.426, 17.821], [6.354, 10.286, 23.129], [4.509, 2.639, 19.799], [1.102, 2.368, 22.017], [6.434, 9.374, 19.559], [1.106, 8.994, 23.495], [8.102, 3.745, 23.49], [9.848, 3.774, 21.532], [1.256, 6.681, 18.029], [4.592, 6.597, 18.25], [-0.602, 9.189, 19.303], [8.111, 10.287, 19.153], [6.351, 3.777, 21.538], [6.353, 1.254, 21.74], [8.105, 8.995, 23.503], [8.493, 6.036, 16.159], [2.69, 2.677, 17.919], [6.351, 5.034, 23.122], [6.366, 3.911, 19.351], [2.908, 9.313, 19.408], [7.763, 8.848, 15.827], [8.108, 0.937, 23.55], [7.977, 6.679, 18.086], [1.113, 2.613, 19.959], [4.593, 5.153, 19.704], [8.089, 7.826, 19.88], [8.107, 8.689, 13.061], [2.862, 9.027, 21.543], [0.136, 7.985, 14.397], [8.104, 7.622, 22.031], [8.769, 0.753, 14.014], [6.014, 8.91, 16.339], [2.01, 9.741, 15.511], [4.357, 6.604, 14.496], [4.975, 7.472, 15.951], [4.105, 9.203, 12.498], [1.879, 5.371, 11.616], [7.414, 6.413, 11.437], [8.101, 5.936, 13.653], [8.127, 4.626, 14.975], [1.075, 6.179, 15.938], [6.331, 8.061, 18.012], [8.158, 1.168, 16.857], [1.848, 0.103, 12.632], [-0.107, 10.286, 17.64], [2.752, 10.684, 17.778], [1.872, 3.704, 15.674], [4.316, 2.401, 15.84]]}, "run_times": ["melt and quench of 2 cells with the learned potential PET-MAD, 64 runs (162 atoms): 2,363 to 5,085 s each on 4 vCPUs (AMD EPYC, Intel Xeon).", "r²SCAN relaxation, 128 runs (162 atoms): 105 to 721 s each on 16 vCPUs (AMD EPYC, Intel Xeon).", "HSE06 single point, 4 runs (162 atoms): 420 to 1,134 s each on 16 vCPUs (AMD EPYC, Intel Xeon)."]}